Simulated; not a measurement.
{"formula": "Rb2Au2PaTe4", "space_group": "C2/m", "property": "band gap", "method": {"name": "HSE06, without phonons or spin–orbit coupling", "program": "dft", "known_error": "We have no test on such magnets, and in our tests on four magnetic dioxides of actinides HSE06 missed the measured gap by 0.3 eV on average."}, "notes": ["Whether the gap is direct is judged in the zone of the magnetic cell, which is twice as large as the crystal's primitive cell and folds its bands.", "Spin–orbit coupling, which is left out, splits the 5f bands of protactinium, and may change this gap markedly.", "HSE06 with spin–orbit coupling isn't set up here for magnets.", "The remaining notes are on the crystal's structure and ground state.", "Few compounds of Pa have been made, so a missing competing phase is likelier than usual.", "A partly filled 5f shell has several states in r²SCAN, and a calculation can end in one that is up to 0.1 eV per atom above the lowest, with another gap and another ranking of the magnetic orders.", "Spin–orbit coupling, which is left out, splits the 5f bands of protactinium, and may change the band gap markedly.", "r²SCAN+rVV10 can choose the wrong magnetic order, or give one to a crystal that really has none."], "caution": "The crystal's structure or ground state is in some doubt; see the notes after the results.", "structure": {"cell": {"a": 17.81, "b": 4.586, "c": 8.172, "beta": 112.03}, "sites": [["Rb", "4i", 0.1422, 0, 0.5966], ["Au", "4i", 0.3682, 0, 0.78], ["Pa", "2a", 0, 0, 0], ["Te", "4i", 0.1936, 0, 0.1526], ["Te", "4i", 0.4841, 0, 0.2472]], "relaxed_in": "r²SCAN+rVV10", "starting_structure": "a calculated one from the Alexandria database"}, "values": {"band_gap_eV": 1.34, "gap_type": "direct", "least_direct_gap_eV": 1.34, "band_gap_with_spin_orbit_eV": null}, "ground_state": {"method": "r²SCAN+rVV10", "program": "dft", "energy_above_hull_meV_per_atom": 23, "band_gap_eV": 0.59, "magnetic_order": "antiferromagnetic", "kind_of_order_is_decided_in_this_method": false}, "notes_on_the_results": {"notes": ["The remaining notes are on the crystal's structure and ground state.", "The ground state's moments on protactinium are the spins alone, without the orbital moments that spin–orbit coupling brings. The real moments on protactinium, and their order, may be quite different, or they may vanish.", "The magnetic order is undecided, since the lowest states are too close to rank with confidence."]}, "run_times": {"this_property": ["HSE06 single point with band energies, 2 runs (18 atoms, 24 k-points, bands at 4 k-points, spin-polarised): 23 to 35 min each on 32 vCPUs.", "PBEsol+U single point, 2 runs (18 atoms, 5 k-points, spin-polarised): 23 s to 5.5 min each on 4 vCPUs (Intel Xeon).", "PBEsol+U search for the lowest filling of the orbitals (18 atoms, 5 k-points, spin-polarised, light settings): 5.0 min on 4 vCPUs (Intel Xeon).", "Together these used 32 vCPU-hours."]}}